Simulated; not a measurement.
{"formula": "Mg6Ag5", "space_group": "Immm", "property": "optical response and colour of a metal", "method": {"name": "r²SCAN", "program": "dft", "known_error": "In our tests on 21 metals, its reflectance near 633 nm missed the measured one by 4 percentage points in the median, but by 19 to 28 in copper, TiN and AuAl₂, and in an earlier test by 38 in VN."}, "notes": ["The spectrum is that of independent particles, without local fields or spin–orbit coupling. The free electrons' damping isn't calculated, but taken as 0.1 eV. The transitions between bands are smeared by 0.1 eV, and their lifetimes, which would smooth peaks and dips, are left out.", "A reflectance is a flat surface's at normal incidence, and the colour is that of its mirror reflection in daylight. They and ε are means over polarisations. The film is free-standing and has that mean ε, and the sunlight is AM1.5G. The sphere is far smaller than the wavelength, and a value for a range is a mean over photon energy. The dip is the lowest clear local minimum from 390 to 750 nm, and its place is only rough.", "r²SCAN puts the filled d bands of Ag too high, so any transitions from them begin too low, in a true metal by some tenths of an eV.", "The lowest plasmon is taken as the first energy at which ε₁ rises through zero with an ε₂ under 2, or under 5 if that zero is sharp. The strongest peak of energy loss can lie far higher. Over 8 eV ε₁ often grazes zero, so the plasmon can be many eV wide, and another zero could have counted. Its energy hasn't been tested against measurement."], "structure": {"cell": {"a": 4.642, "b": 6.591, "c": 13.817}, "sites": [["Mg", "4g", 0, 0.2613, 0], ["Mg", "8l", 0, 0.2427, 0.3387], ["Ag", "2b", 0, 0.5, 0.5], ["Ag", "4i", 0, 0, 0.1674], ["Ag", "4j", 0.5, 0, 0.3272]], "relaxed_in": "r²SCAN", "starting_structure": "a calculated one from the Alexandria database"}, "values": {"unscreened_plasma_energy_of_free_electrons_eV": 6.59, "least_unscreened_plasma_energy_over_polarisations_eV": 5.99, "polarisation_of_plasmon_and_onset": "along a", "lowest_plasmon_eV": 8.37, "interband_onset_eV": null, "reflectance_percent": {"450 nm": 78, "550 nm": 72, "633 nm": 74, "650 nm": 76}, "permittivity_at_633_nm": {"ε1": -14, "ε2": 11}, "dip_in_reflectance": {"wavelength_nm": 560, "reflectance_percent": 71}, "interband_ε2": {"0.5 eV": 135, "0.75 eV": 48, "1 eV": 23, "1.25 eV": 13, "1.5 eV": 9.8, "2 eV": 11, "3 eV": 4.4, "5 eV": 2.0}, "plasmonic_quality_−ε1/ε2_at_633_nm": 1.3, "colour_CIELAB": {"L*": 88, "a*": 1, "b*": -4, "C*": 4}, "sunlight_absorbed_by_an_opaque_piece_percent": 17, "daylight_through_a_10_nm_film_percent": 29, "width_of_hyperbolic_range_eV": 0.0, "absorption_of_a_small_sphere_in_water_um2_per_um3": {"400 to 700 nm": 15, "700 to 1350 nm": 2.0}, "mean_interband_ε2_from_800_to_2500_nm": 35}, "ground_state": {"method": "r²SCAN", "program": "dft", "energy_above_hull_meV_per_atom": 40, "magnetic_order": "none"}, "notes_on_the_results": {"notes": ["The free electrons' plasma energy is 6.59 eV (6.9 along a, 6.9 along b and 6.0 along c). The plasmon is given for light polarised along a, where the crystal conducts best. With the transitions between bands, the lowest plasmon lies at 8.37 eV, where that polarisation's ε₁ rises through zero and ε₂, with the free electrons' part, is 0.96.", "Up to 8 eV, the mean ε₂ of the transitions between bands has a local peak of 12 at 2.2 eV. For light polarised along a, the ε₂ of the transitions between bands is already over 1 at 0.3 eV, the lowest energy that is looked at, so no onset is given. A clear window, in which it stays under 1 just above the plasmon, is looked for only where the plasmon lies under 5 eV.", "At 633 nm, depending on the polarisation, it reflects 73% along a, 73% along b and 76% along c, a contrast of 3 points.", "Between 0.5 and 5 eV, a small sphere of it in water absorbs with its most prominent peak at 4.66 eV, where its cross-section for each volume is 217 μm² per μm³ and ε is −3.0 + 2.0i for the polarisation that absorbs most. The sphere's plasmon needs ε₁ near −3.5 and a small ε₂."]}, "run_times": {"this_property": ["r²SCAN single point with independent-particle optics (11 atoms, 320 k-points, 160-point k-mesh for the optics, 142 bands, k·p interpolation between the k-points): 83 s on 4 vCPUs (AMD EPYC)."]}}